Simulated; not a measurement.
{"formula": "YPd3As2", "space_group": "C2/m", "property": "orbital make-up of the electronic states", "method": {"name": "r²SCAN, with Löwdin's projections of the states", "program": "our DFT code", "known_error": "In our tests on 61 crystals, our DFT code and VASP agreed within 0.05 eV on a centre and 1 point on a share nine times in ten, but another choice of orbitals often changes a share by 10 to 60% of itself, and typically moves a centre by 0.1 eV, or by 0.3 for an early metal's d and 0.7 for a metal's p."}, "notes": ["Our DFT code projects the states on free atoms' orbitals, made orthogonal by Löwdin's method, and our own script averages over energy, so counts and shares are approximate.", "A shell's centre is the mean energy of the middle 80% of its filled states, over all its element's atoms, and its marks are the means around their 10% and 90% points. Its count includes its share of the bonds, so a formally empty shell has one too.", "Energies are from the Fermi level, and states are counted down to −12 eV, or −17 for Y 4d, As 4s and As 4p. A shell may have gaps between its marks, so its centre is a mean and needn't be a level. Weight in a distant band can pull a mark far out, and the centre too.", "Densities of states are of both spins, and are converged to about 5%, except beside narrow peaks and in dips. Those at the Fermi level are averaged over about 0.1 eV, so beside a steep edge they take in its tail.", "The rest of the states lies in shells that aren't named, such as most elements' outer s, or in no orbital, as between the atoms. Most metals' empty p shells aren't projected on, so their neighbours' counts and shares take in part of that weight.", "The d shell of Y is wide enough to take in part of the neighbours' states, so its weight in the filled states and at the Fermi level can be too high."], "values": {"filled_shells": {"Y 4d": {"electrons_per_atom": 2.0, "centre_eV": -3.0, "lower_mark_eV": null, "upper_mark_eV": -0.5}, "Pd 4d": {"electrons_per_atom": 9.2, "centre_eV": -3.54, "lower_mark_eV": -5.6, "upper_mark_eV": -1.7}, "As 4s": {"electrons_per_atom": 1.6, "centre_eV": -12.12, "lower_mark_eV": -13.0, "upper_mark_eV": -6.5}, "As 4p": {"electrons_per_atom": 3.7, "centre_eV": -4.34, "lower_mark_eV": -6.5, "upper_mark_eV": -0.9}}, "states_at_the_fermi_level_per_eV_per_atom": 0.42, "mean_states_per_eV_per_atom_in_ranges_from_the_fermi_level": {"−1.5 to 0 eV": 0.47, "−0.3 to 0 eV": 0.4, "0 to 0.3 eV": 0.39, "0 to 1.5 eV": 0.38}, "shares_at_the_fermi_level_percent": {"Pd 4d": 40, "As 4p": 33, "Y 4d": 18, "As 4s": 3, "the rest": 6}, "states_at_the_fermi_level_per_eV_per_atom_of_its_element": {"Y 4d": 0.46, "Pd 4d": 0.34, "As 4s": 0.032, "As 4p": 0.41}}, "structure": {"cell": {"a": 16.614, "b": 4.035, "c": 10, "beta": 107.58}, "sites": [["Y", "2a", 0, 0, 0], ["Y", "4i", 0.1523, 0, 0.6992], ["Pd", "2d", 0, 0.5, 0.5], ["Pd", "4i", 0.0423, 0, 0.3297], ["Pd", "4i", 0.2231, 0, 0.3881], ["Pd", "4i", 0.3195, 0, 0.0346], ["Pd", "4i", 0.3802, 0, 0.8044], ["As", "4i", 0.1994, 0, 0.1325], ["As", "4i", 0.3639, 0, 0.5454], ["As", "4i", 0.4593, 0, 0.211]], "relaxed_in": "r²SCAN", "starting_structure": "a calculated one from the Alexandria database"}, "ground_state": {"method": "r²SCAN", "program": "our DFT code", "energy_above_hull_meV_per_atom": 9, "magnetic_order": "none"}, "notes_on_the_results": {"notes": ["Part of Y 4d lies far down, among the s bands, which pull its lower mark down to −8.5 eV, so that isn't given as a value.", "Within 1.5 eV of the Fermi level the density of states, per eV and atom and averaged over about 0.1 eV, is highest (0.58) at the lower end of that range. Within 1.5 eV of the Fermi level it is lowest (0.30) at +0.50 eV."]}, "run_times": {"this_property": ["Our DFT code, r²SCAN single point with density of states (18 atoms, 324 k-points, 2,023-point k-mesh for the density of states): 4.8 min on 16 vCPUs (Intel Xeon)."]}}